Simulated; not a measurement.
{"formula": "Ba5Yb8Zn4O21", "space_group": "I4/m", "property": "lattice thermal conductivity", "of": {"temperature_K": 600}, "method": {"name": "the phonons' Boltzmann equation with three-phonon, four-phonon and isotope scattering but none by spins, and wave-like tunnelling between branches, on forces from r²SCAN", "program": "The DFT code, phono3py 4.13 and FourPhonon 1.3, with our own scripts for the force constants", "known_error": "Our test against measurement left out runs that failed such a check."}, "notes": ["The forces are those of the antiferromagnetic state that was calculated, at 0 K. Heat that the spins carry is left out, and so is their scattering of phonons. That scattering would lower the lattice's part, above all where the spins are disordered. In our test at 300 K, MnF₂, MnO and MnTe, and NiO and Fe₂O₃ with a U, came out at 0.7 to 1.4 times their measured conductivities, but Cr₂O₃ at 3.4 times.", "An element's sites are numbered in the order in which the structure lists them.", "Wavevectors q are in the reciprocal axes of the conventional cell.", "The values leave out spin–orbit coupling.", "The remaining notes are on the crystal's structure and ground state.", "r²SCAN binds trivalent Yb too weakly, by about 0.6 eV for each Yb atom beyond its usual error, and divalent YbCl₂ by 0.4, in our tests against measurement. It also puts Yb's filled 4f levels too high, which narrows the gap of a compound of divalent Yb or closes it.", "Beside the open 4f shell of trivalent Ce, Eu or Yb, the gap in r²SCAN usually opens at the 4f levels, and was 4 to 8 times too narrow in our tests on five oxides.", "r²SCAN can choose the wrong magnetic order, or give one to a crystal that really has none."], "caution": "Some of these results are doubtful; see the notes after them.", "values": {"conductivity_W_per_m_K": null}, "structure": {"cell": {"a": 13.624, "c": 5.646}, "sites": [["Ba", "2a", 0, 0, 0], ["Ba", "8h", 0.1403, 0.4644, 0], ["Yb", "8h", 0.1678, 0.7513, 0], ["Yb", "8h", 0.3584, 0.5883, 0], ["Zn", "8h", 0.0411, 0.2497, 0], ["O", "2b", 0, 0, 0.5], ["O", "8h", 0.0383, 0.6294, 0], ["O", "16i", 0.0481, 0.8223, 0.2502], ["O", "16i", 0.1481, 0.2572, 0.2486]], "relaxed_in": "r²SCAN", "starting_structure": "a measured one from the Crystallography Open Database"}, "ground_state": {"method": "r²SCAN", "program": "dft", "energy_above_hull_meV_per_atom": 0, "magnetic_order": "antiferromagnetic", "kind_of_order_is_decided_in_this_method": false}, "notes_on_the_results": {"notes": ["The conductivity isn't settled, since the mesh of phonons is too coarse for it.", "The solution itself came to 2.21 W/(m K), as a mean over directions. That and the figures below may be far off, and count as no values. The force constants were fitted to the forces in 38 randomly displaced supercells, with Born charges found by perturbation theory with PBEsol+U, on the crystal as relaxed in that, with a U of 5.4 eV on Yb.", "By direction, the solution came to 2.04 W/(m K) in the plane of a and b, and 2.53 along c.", "The heat capacity is 2.87 MJ/(m³ K). In displacements as large as classical thermal motion's, the cubic forces are 22% of the harmonic ones. The strongest bonds set that figure, which says little of a loosely held atom. Over all the modes, most of which carry little heat, the phonons' widths are on average 6.5% of their frequencies. Four-phonon collisions make 9% of the scattering of those that carry the heat.", "Half of the heat is carried by phonons below 46 cm⁻¹, and nine tenths below 144, in a spectrum that reaches 595. Half is carried by free paths of over 24 nm, in modes that hold 0.33% of the heat capacity. Half is carried by phonons that are faster than 2.8 km/s, and half by those that live longer than 7.7 ps. These medians follow whichever modes still carry the heat, so more scattering can raise them.", "By frequency, in steps of 50 cm⁻¹ from zero, the shares of the heat are 56, 30, 4, 2, 2 and 1%, with 5% above 300. By branch, counted from the lowest at each wavevector, the first 6 carry 20, 28, 26, 5, 2 and 1%, and the other 108 together 18%.", "These are the 8 modes with the largest shares of the heat on this mesh of 126 wavevectors, each with its number of equivalent wavevectors, its frequency, speed and lifetime, and their joint share: branch 3 at q = (1/3, 0, 0), ×4, 43 cm⁻¹, 5.0 km/s, 16 ps, 12.2%; branch 2 at q = (1/3, 0, 1/7), ×8, 38 cm⁻¹, 3.1 km/s, 15 ps, 7.4%; branch 3 at q = (1/3, 0, 1/7), ×8, 57 cm⁻¹, 4.5 km/s, 5.5 ps, 6.0%; branch 3 at q = (0, 0, 1/7), ×2, 49 cm⁻¹, 5.5 km/s, 12 ps, 5.9%; branch 2 at q = (1/3, 1/3, 0), ×4, 34 cm⁻¹, 2.8 km/s, 20 ps, 4.1%; branch 1 at q = (1/3, 0, 0), ×4, 19 cm⁻¹, 2.3 km/s, 23 ps, 3.9%; branch 2 at q = (1/3, 0, 0), ×4, 22 cm⁻¹, 2.8 km/s, 16 ps, 3.7%; branch 1 at q = (1/3, 1/3, 1/7), ×8, 39 cm⁻¹, 2.7 km/s, 10 ps, 3.5%. The modes nearest Γ also stand for the longer waves that the mesh misses, so their shares, and those of the lowest frequencies, depend on the mesh.", "It would be 7% higher without four-phonon scattering, the same with one isotope of each element, and the same by relaxation times, which treat every collision as resisting the flow. Tunnelling between modes gives 32% of it, or 0.71 W/(m K), which is left out of the shares of the heat above. Our own correction for the longest sound waves, which phono3py's mesh samples poorly, gives 15% of the conductivity. In grains of 100 nm, whose walls scatter every phonon, it is 1.82 W/(m K), or 82% as much. That includes 0.71 W/(m K) of tunnelling, which was calculated again with the walls' scattering added to the modes' widths. Of the heat in those grains, tunnelling aside, half is carried below 51 cm⁻¹ and nine tenths below 201, and the lowest three branches carry 67%. With tunnelling, the conductivity within such a grain is 1.65 W/(m K) along a, 1.65 along b and 2.17 along c. Tunnelling isn't calculated again for the mean values without four-phonon scattering and with one isotope of each element, but is held at 0.71 W/(m K).", "By the fitted force constants, the lowest optical mode at Γ is 65 cm⁻¹, moving the atoms mostly along c, with 82% of its kinetic energy on Yb (58% on Yb1 and 24% on Yb2) and 11% on O; and the lowest mode of the waves that double the cell, at q = (1/2, 1/2, 0), is 35 cm⁻¹, moving the atoms mostly along c, with 59% of its kinetic energy on Yb (32% on Yb2 and 27% on Yb1), 18% on Ba (11% on Ba2) and 13% on O. Under 40 cm⁻¹ the fit can be off by tens of cm⁻¹, and can hide a weak instability. A mode can be low because its atoms are heavy, so these shares needn't show which atom is held most loosely.", "At 600 K its phonons are strongly damped. Heat then also shifts their frequencies, which is left out, and can change the value by a third or more.", "Its stability wasn't tested further by a spectrum from frozen waves.", "The remaining notes are on the crystal's structure and ground state.", "The magnetic order is undecided, since the lowest states are too close to rank with confidence."]}, "run_times": {"this_property": ["Drawing of randomly displaced supercells: 2 s on 4 vCPUs (AMD EPYC).", "r²SCAN single point, 42 runs (spin-polarised): from 78 s (114 atoms, 4 k-points) to 12 min (190 atoms, 6 k-points) on 16 vCPUs, summing to 3.0 h.", "PBEsol+U single point, 3 runs (38 atoms, spin-polarised): from 1.7 min (24 k-points) to 5.3 min (81 k-points) on 16 vCPUs, summing to 9.4 min.", "PBEsol+U search for the lowest filling of the orbitals (38 atoms, 3×3×3 k-mesh, spin-polarised, light settings): 3.2 min on 16 vCPUs (AMD EPYC).", "PBEsol+U relaxation (38 atoms, 24 k-points, spin-polarised, 8 steps): 5.6 min on 16 vCPUs (AMD EPYC).", "PBEsol+U single point with band energies, 2 runs (38 atoms, 81 k-points, spin-polarised): 5.6 min (bands at 36 k-points) and 7.2 min (bands at 68 k-points) on 16 vCPUs (Intel Xeon).", "PBEsol+U DFPT permittivity and Born charges with their ground state (38 atoms, 48 k-points, 96-point k-mesh for the field's response in a reduced basis, spin-polarised): 28 min on 32 vCPUs (Intel Xeon).", "phono3py and FourPhonon, phonon Boltzmann transport with three-phonon scattering and randomly sampled four-phonon processes, after a fit of force constants to given forces (38 atoms, 126 three-phonon q-points): 6.8 min on 16 vCPUs (AMD EPYC).", "Together these used 73 vCPU-hours."]}}